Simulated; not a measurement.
{"formula": "YCu2Au4", "space_group": "I4/mmm", "property": "electric field gradients and quadrupole couplings", "method": {"name": "r²SCAN", "program": "dft", "known_error": "These runs use's own PAW data, which differ from the ground state's."}, "notes": ["The gradients are for atoms at rest. Vzz is the tensor's principal value of largest size. A coupling is the size of eQVzz/h, for the isotope's tabulated quadrupole moment Q (Stone, IAEA, INDC(NDS)-0833, 2021).", "Spin–orbit coupling is left out, which can move the gradients at and beside Au. In our tests it moved some heavy elements' by next to nothing, and Bi's in Bi₂Se₃ by over half."], "caution": "Some of these results are doubtful; see the notes after them.", "values": {"sites": {"Y": {"Vzz_1e21_V_per_m2": 1.57, "asymmetry": 0.0}, "Cu": {"Vzz_1e21_V_per_m2": -0.18, "asymmetry": 0.0, "isotope": "63Cu", "quadrupole_coupling_size_MHz": 0.968, "highest_NQR_line_MHz": 0.484}, "Au": {"Vzz_1e21_V_per_m2": 16.7, "asymmetry": 0.17, "Vzz_axis": "at right angles to c (towards a neighbouring Y)", "isotope": "197Au", "quadrupole_coupling_size_MHz": 221, "highest_NQR_line_MHz": 111}}}, "structure": {"cell": {"a": 6.889, "c": 5.184}, "sites": [["Y", "2a", 0, 0, 0], ["Cu", "4d", 0, 0.5, 0.25], ["Au", "8h", 0.2994, 0.2994, 0]], "relaxed_in": "r²SCAN", "starting_structure": "a calculated one from the Alexandria database"}, "ground_state": {"method": "r²SCAN", "program": "dft", "energy_above_hull_meV_per_atom": 52, "magnetic_order": "none"}, "notes_on_the_results": {"notes": ["By Löwdin's projections in the DFT code, Au's d orbitals hold 9.71 electrons, and dxy + dx²−y² − (dxz + dyz)/2 − dz² is +0.03, with z along the axis of Vzz. These counts move charge from anions to cations, so they compare only between sites with like neighbours, and to about 0.03 electron. A positive imbalance makes Vzz more positive, but uneven p orbitals, which aren't counted, often outweigh it.", "The gradient at Au is less sure than the known error says. Those of linear gold(I) were 11 to 38% too small, and those of square-planar gold(III) up to 1.9 mm/s off, most of all where the measured one is near zero.", "At Y and Cu, a coarser mesh of k-points may change the gradient by up to a quarter, or by 0.04 × 10²¹ V/m² where it is small.", "The remaining notes are on the crystal's structure and ground state.", "The crystal's relaxation began in space group C2/m with 7 atoms in the primitive cell, and ended within 0.03 Å of the higher symmetry of space group I4/mmm."]}, "run_times": {"this_property": ["r²SCAN single point with electric field gradients (7 atoms, 3,072 k-points): 2.1 min on 4 vCPUs (Intel Xeon).", "r²SCAN single point with electric field gradients on a coarser k-mesh as a check (7 atoms, 1,536 k-points): 98 s on 4 vCPUs (Intel Xeon).", "r²SCAN single point (7 atoms, 720 k-points): 29 s on 4 vCPUs (AMD EPYC).", "Together these used 17 vCPU-minutes."]}}